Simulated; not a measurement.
{"formula": "Sc4Ti2In3N3", "space_group": "C2/c", "property": "electric field gradients and quadrupole couplings", "method": {"name": "r²SCAN", "program": "dft", "known_error": "In our tests on 74 crystals, 83 quadrupole couplings of various elements lay typically 10% from the measured ones, and within 25% four times in five, though small ones can be far off."}, "notes": ["The gradients are for atoms at rest. Vzz is the tensor's principal value of largest size. A coupling is the size of eQVzz/h, for the isotope's tabulated quadrupole moment Q (Stone, IAEA, INDC(NDS)-0833, 2021). A site's number counts its element's sites in the structure's order.", "Spin–orbit coupling is left out, which can move the gradients at and beside In. In our tests it moved some heavy elements' by next to nothing, and Bi's in Bi₂Se₃ by over half."], "values": {"sites": {"Sc1": {"Vzz_1e21_V_per_m2": 1.56, "asymmetry": 0.28, "isotope": "45Sc", "quadrupole_coupling_size_MHz": 8.32, "highest_NQR_line_MHz": 1.77}, "Sc2": {"Vzz_1e21_V_per_m2": 1.54, "asymmetry": 0.28, "isotope": "45Sc", "quadrupole_coupling_size_MHz": 8.22, "highest_NQR_line_MHz": 1.75}, "Ti": {"Vzz_1e21_V_per_m2": 2.81, "asymmetry": 0.36, "isotope": "49Ti", "quadrupole_coupling_size_MHz": 16.8, "highest_NQR_line_MHz": 3.55}, "In1": {"Vzz_1e21_V_per_m2": -26.3, "asymmetry": 0.14, "Vzz_axis": "at 90° to its shortest bond (to In)", "isotope": "115In", "quadrupole_coupling_size_MHz": 490, "highest_NQR_line_MHz": 81.6}, "In2": {"Vzz_1e21_V_per_m2": -26.0, "asymmetry": 0.14, "Vzz_axis": "at 89° to its shortest bond (to In)", "isotope": "115In", "quadrupole_coupling_size_MHz": 485, "highest_NQR_line_MHz": 80.7}, "N1": {"Vzz_1e21_V_per_m2": 0.38, "asymmetry": 0.24, "isotope": "14N", "quadrupole_coupling_size_MHz": 0.186, "highest_NQR_line_MHz": 0.151}, "N2": {"Vzz_1e21_V_per_m2": 0.23, "asymmetry": 0.76, "isotope": "14N", "quadrupole_coupling_size_MHz": 0.115, "highest_NQR_line_MHz": 0.108}}}, "structure": {"cell": {"a": 9.615, "b": 5.561, "c": 14.829, "beta": 102.53}, "sites": [["Sc", "8f", 0.1111, 0.0801, 0.0827], ["Sc", "8f", 0.2207, 0.085, 0.4173], ["Ti", "8f", 0.06, 0.4155, 0.9269], ["In", "4e", 0, 0.8978, 0.25], ["In", "8f", 0.1574, 0.4255, 0.2493], ["N", "4c", 0.25, 0.25, 0], ["N", "8f", 0.0805, 0.2584, 0.5001]], "relaxed_in": "r²SCAN", "starting_structure": "a calculated one from the Open Quantum Materials Database"}, "ground_state": {"method": "r²SCAN", "program": "dft", "energy_above_hull_meV_per_atom": 22, "magnetic_order": "none"}, "notes_on_the_results": {"notes": ["By Löwdin's projections, In1's p orbital along the axis of Vzz holds 1.13 electrons, and the two across it 0.65 each on average; In2's p orbital along the axis of Vzz holds 1.13 electrons, and the two across it 0.65 each on average. These counts move charge from anions to cations, so they compare only between sites with like neighbours, and to about 0.03 electron. In our tests such counts followed large changes of a gradient, but not always those of about 10%.", "At Sc1, Sc2, Ti, N1 and N2, a coarser mesh of k-points may change the gradient by up to a quarter, or by 0.04 × 10²¹ V/m² where it is small."]}, "run_times": {"this_property": ["r²SCAN single point with electric field gradients, 2 runs (24 atoms): 37 s (243 k-points) and 65 s (540 k-points) on 16 vCPUs (Intel Xeon).", "r²SCAN single point (24 atoms, 243 k-points): 41 s on 16 vCPUs (Intel Xeon).", "Together these used 38 vCPU-minutes."]}}